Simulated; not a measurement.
{"formula": "YScNiRu", "space_group": "P4mm", "property": "electric field gradients and quadrupole couplings", "method": {"name": "r²SCAN", "program": "our DFT code", "known_error": "In our tests on 74 crystals, 83 quadrupole couplings of various elements lay typically 10% from the measured ones, and within 25% four times in five, though small ones can be far off."}, "notes": ["The gradients are for atoms at rest. Vzz is the tensor's principal value of largest size. A coupling is the size of eQVzz/h, for the isotope's tabulated quadrupole moment Q (Stone, IAEA, INDC(NDS)-0833, 2021).", "The gradient at Ni is less sure than the known error says. In our repeats of gradients over 0.3 × 10²¹ V/m² that passed our other checks, our DFT code's and VASP's sizes differed by over a quarter at 17 of 48 sites of Ni and 12 of 44 of Ir, against 4% of all others."], "caution": "Some of these results are doubtful; see the notes after them.", "values": {"sites": {"Y": {"Vzz_1e21_V_per_m2": -0.25, "asymmetry": 0.0}, "Sc": {"Vzz_1e21_V_per_m2": 2.18, "asymmetry": 0.0, "Vzz_axis": "along c", "isotope": "45Sc", "quadrupole_coupling_size_MHz": 11.6, "highest_NQR_line_MHz": 2.48}, "Ni": {"Vzz_1e21_V_per_m2": -1.49, "asymmetry": 0.0, "isotope": "61Ni", "quadrupole_coupling_size_MHz": 5.84, "highest_NQR_line_MHz": 2.92}, "Ru": {"Vzz_1e21_V_per_m2": 2.55, "asymmetry": 0.0, "isotope": "101Ru", "quadrupole_coupling_size_MHz": 28.4, "highest_NQR_line_MHz": 8.52}}}, "structure": {"cell": {"a": 3.298, "c": 6.482}, "sites": [["Y", "1a", 0, 0, 0], ["Sc", "1a", 0, 0, 0.4972], ["Ni", "1b", 0.5, 0.5, 0.7287], ["Ru", "1b", 0.5, 0.5, 0.2711]], "relaxed_in": "r²SCAN", "starting_structure": "a calculated one from the Alexandria database"}, "ground_state": {"method": "r²SCAN", "program": "our DFT code", "energy_above_hull_meV_per_atom": 27, "magnetic_order": "none"}, "notes_on_the_results": {"notes": ["At Y, Ni and Ru, a coarser mesh of k-points may change the gradient by up to a quarter, or by 0.04 × 10²¹ V/m² where it is small."]}, "run_times": {"this_property": ["Our DFT code, r²SCAN single point with electric field gradients (4 atoms, 13,824 k-points): 31 s on 16 vCPUs (AMD EPYC).", "Our DFT code, r²SCAN single point with electric field gradients (4 atoms, 5,600 k-points): 48 s on 4 vCPUs (AMD EPYC).", "Together these used 11 vCPU-minutes."]}}